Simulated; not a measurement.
{"formula": "Sr3Ga3SbSi2O14", "space_group": "P321", "property": "shifts of the vibrations at Γ with pressure", "method": {"name": "harmonic modes at Γ, from force constants by perturbation theory in r²SCAN, in cells with 2% less and more volume, with the shape and atoms relaxed", "program": "The DFT code, with our own scripts for the modes and their slopes", "known_error": "In our tests on 14 insulators without moments, half of 62 measured slopes, all under 10 cm⁻¹ per GPa, were met within 0.4, and nine in ten within 1.1."}, "notes": ["A Grüneisen parameter is −d ln ν/d ln V, and a slope is that times the frequency over the bulk modulus, both at zero pressure and 0 K.", "In our tests, two codes' Grüneisen parameters differed by up to 0.15 for lines above 170 cm⁻¹, and mostly by up to 0.4 for those from 90 to 150, and none under 90 was compared. For a line near 90 cm⁻¹ that pressure softens fast, they were −5.9 and −4.4.", "Polar modes are taken at their transverse frequencies.", "The values leave out spin–orbit coupling.", "The remaining notes are on the crystal's structure and ground state.", "The gap in r²SCAN is typically 20 to 30% too narrow, by our tests."], "values": {"highest_mode_slope_cm-1_per_GPa": 4.2, "highest_mode_gruneisen_parameter": 0.47, "least_gruneisen_parameter_of_modes_from_50_cm-1": -1.1, "modes": [{"frequency_cm-1": 57, "symmetry": "A2", "allowed_in": "infrared", "gruneisen_parameter": 0.5, "slope_cm-1_per_GPa": 0.2, "kinetic_energy_and_motion": "O 70%, Sr 22%; turns SiO₄ groups"}, {"frequency_cm-1": 99, "symmetry": "E", "allowed_in": "Raman and infrared", "gruneisen_parameter": 1.8, "slope_cm-1_per_GPa": 1.6, "kinetic_energy_and_motion": "Sr 65%, O 16%, Ga 15%"}, {"frequency_cm-1": 101, "symmetry": "A2", "allowed_in": "infrared", "gruneisen_parameter": -1.1, "slope_cm-1_per_GPa": -1.1, "kinetic_energy_and_motion": "O 52%, Sb 22%, Sr 15%"}, {"frequency_cm-1": 115, "symmetry": "E", "allowed_in": "Raman and infrared", "gruneisen_parameter": 1.2, "slope_cm-1_per_GPa": 1.3, "kinetic_energy_and_motion": "Sr 62%, Ga 19%"}, {"frequency_cm-1": 122, "symmetry": "E", "allowed_in": "Raman and infrared", "gruneisen_parameter": 0.3, "slope_cm-1_per_GPa": 0.3, "kinetic_energy_and_motion": "Sr 44%, Ga 25%, O 25%"}, {"frequency_cm-1": 125, "symmetry": "A1", "allowed_in": "Raman", "gruneisen_parameter": 1.4, "slope_cm-1_per_GPa": 1.6, "kinetic_energy_and_motion": "Sr 84%"}, {"frequency_cm-1": 135, "symmetry": "A2", "allowed_in": "infrared", "gruneisen_parameter": 1.6, "slope_cm-1_per_GPa": 2.0, "kinetic_energy_and_motion": "Sr 74%, Ga 18%"}, {"frequency_cm-1": 145, "symmetry": "E", "allowed_in": "Raman and infrared", "gruneisen_parameter": 1.0, "slope_cm-1_per_GPa": 1.4, "kinetic_energy_and_motion": "Sr 44%, O 26%, Ga 20%"}, {"frequency_cm-1": 155, "symmetry": "E", "allowed_in": "Raman and infrared", "gruneisen_parameter": -0.3, "slope_cm-1_per_GPa": -0.4, "kinetic_energy_and_motion": "O 42%, Sb 23%, Sr 18%"}, {"frequency_cm-1": 175, "symmetry": "A2", "allowed_in": "infrared", "gruneisen_parameter": 0.24, "slope_cm-1_per_GPa": 0.4, "kinetic_energy_and_motion": "O 45%, Sr 26%, Ga 23%"}, {"frequency_cm-1": 194, "symmetry": "E", "allowed_in": "Raman and infrared", "gruneisen_parameter": 1.55, "slope_cm-1_per_GPa": 2.7, "kinetic_energy_and_motion": "O 63%, Ga 17%"}, {"frequency_cm-1": 197, "symmetry": "E", "allowed_in": "Raman and infrared", "gruneisen_parameter": 2.04, "slope_cm-1_per_GPa": 3.6, "kinetic_energy_and_motion": "O 53%, Sr 23%"}, {"frequency_cm-1": 199, "symmetry": "A1", "allowed_in": "Raman", "gruneisen_parameter": 1.76, "slope_cm-1_per_GPa": 3.2, "kinetic_energy_and_motion": "O 55%, Ga 36%"}, {"frequency_cm-1": 208, "symmetry": "A1", "allowed_in": "Raman", "gruneisen_parameter": 0.57, "slope_cm-1_per_GPa": 1.1, "kinetic_energy_and_motion": "O 56%, Si 22%; shifts SiO₄ groups"}, {"frequency_cm-1": 231, "symmetry": "E", "allowed_in": "Raman and infrared", "gruneisen_parameter": 0.93, "slope_cm-1_per_GPa": 2.0, "kinetic_energy_and_motion": "Ga 53%, O 43%"}, {"frequency_cm-1": 239, "symmetry": "A1", "allowed_in": "Raman", "gruneisen_parameter": 0.37, "slope_cm-1_per_GPa": 0.8, "kinetic_energy_and_motion": "O 83%"}, {"frequency_cm-1": 241, "symmetry": "A2", "allowed_in": "infrared", "gruneisen_parameter": 0.59, "slope_cm-1_per_GPa": 1.3, "kinetic_energy_and_motion": "Ga 62%, O 18%"}, {"frequency_cm-1": 261, "symmetry": "A2", "allowed_in": "infrared", "gruneisen_parameter": 1.79, "slope_cm-1_per_GPa": 4.2, "kinetic_energy_and_motion": "O 60%, Sr 18%, Si 18%"}, {"frequency_cm-1": 261, "symmetry": "E", "allowed_in": "Raman and infrared", "gruneisen_parameter": 0.22, "slope_cm-1_per_GPa": 0.5, "kinetic_energy_and_motion": "O 61%, Ga 33%"}, {"frequency_cm-1": 294, "symmetry": "E", "allowed_in": "Raman and infrared", "gruneisen_parameter": 0.94, "slope_cm-1_per_GPa": 2.5, "kinetic_energy_and_motion": "O 86%"}, {"frequency_cm-1": 315, "symmetry": "E", "allowed_in": "Raman and infrared", "gruneisen_parameter": 0.24, "slope_cm-1_per_GPa": 0.7, "kinetic_energy_and_motion": "O 75%, Sb 15%"}, {"frequency_cm-1": 327, "symmetry": "E", "allowed_in": "Raman and infrared", "gruneisen_parameter": 0.78, "slope_cm-1_per_GPa": 2.3, "kinetic_energy_and_motion": "O 83%"}, {"frequency_cm-1": 327, "symmetry": "A2", "allowed_in": "infrared", "gruneisen_parameter": 0.58, "slope_cm-1_per_GPa": 1.7, "kinetic_energy_and_motion": "Sb 47%, Ga 28%, O 22%"}, {"frequency_cm-1": 339, "symmetry": "A1", "allowed_in": "Raman", "gruneisen_parameter": 0.28, "slope_cm-1_per_GPa": 0.9, "kinetic_energy_and_motion": "O 69%, Ga 28%"}, {"frequency_cm-1": 446, "symmetry": "E", "allowed_in": "Raman and infrared", "gruneisen_parameter": 0.6, "slope_cm-1_per_GPa": 2.4, "kinetic_energy_and_motion": "O 85%; bends SiO₄ groups"}, {"frequency_cm-1": 449, "symmetry": "E", "allowed_in": "Raman and infrared", "gruneisen_parameter": 0.72, "slope_cm-1_per_GPa": 2.9, "kinetic_energy_and_motion": "O 95%; bends SiO₄ groups"}, {"frequency_cm-1": 500, "symmetry": "E", "allowed_in": "Raman and infrared", "gruneisen_parameter": 1.11, "slope_cm-1_per_GPa": 5.0, "kinetic_energy_and_motion": "O 94%"}, {"frequency_cm-1": 529, "symmetry": "E", "allowed_in": "Raman and infrared", "gruneisen_parameter": 0.93, "slope_cm-1_per_GPa": 4.5, "kinetic_energy_and_motion": "O 70%, Si 18%"}, {"frequency_cm-1": 539, "symmetry": "A2", "allowed_in": "infrared", "gruneisen_parameter": 1.38, "slope_cm-1_per_GPa": 6.7, "kinetic_energy_and_motion": "O 83%"}, {"frequency_cm-1": 544, "symmetry": "E", "allowed_in": "Raman and infrared", "gruneisen_parameter": 0.81, "slope_cm-1_per_GPa": 4.0, "kinetic_energy_and_motion": "O 61%, Si 28%; bends SiO₄ groups"}, {"frequency_cm-1": 557, "symmetry": "A1", "allowed_in": "Raman", "gruneisen_parameter": 1.28, "slope_cm-1_per_GPa": 6.5, "kinetic_energy_and_motion": "O 99%"}, {"frequency_cm-1": 590, "symmetry": "E", "allowed_in": "Raman and infrared", "gruneisen_parameter": 0.79, "slope_cm-1_per_GPa": 4.2, "kinetic_energy_and_motion": "O 74%"}, {"frequency_cm-1": 598, "symmetry": "A2", "allowed_in": "infrared", "gruneisen_parameter": 0.66, "slope_cm-1_per_GPa": 3.6, "kinetic_energy_and_motion": "O 76%, Si 16%; bends SiO₄ groups"}, {"frequency_cm-1": 599, "symmetry": "A1", "allowed_in": "Raman", "gruneisen_parameter": 0.66, "slope_cm-1_per_GPa": 3.6, "kinetic_energy_and_motion": "O 79%, Si 18%; bends SiO₄ groups"}, {"frequency_cm-1": 665, "symmetry": "E", "allowed_in": "Raman and infrared", "gruneisen_parameter": 0.88, "slope_cm-1_per_GPa": 5.3, "kinetic_energy_and_motion": "O 91%; stretches Ga–O"}, {"frequency_cm-1": 677, "symmetry": "A2", "allowed_in": "infrared", "gruneisen_parameter": 0.96, "slope_cm-1_per_GPa": 5.9, "kinetic_energy_and_motion": "O 88%; stretches Ga–O"}, {"frequency_cm-1": 729, "symmetry": "E", "allowed_in": "Raman and infrared", "gruneisen_parameter": 1.07, "slope_cm-1_per_GPa": 7.1, "kinetic_energy_and_motion": "O 91%; stretches Ga–O"}, {"frequency_cm-1": 757, "symmetry": "A1", "allowed_in": "Raman", "gruneisen_parameter": 0.75, "slope_cm-1_per_GPa": 5.2, "kinetic_energy_and_motion": "O 98%; stretches Ga–O"}, {"frequency_cm-1": 878, "symmetry": "E", "allowed_in": "Raman and infrared", "gruneisen_parameter": 0.7, "slope_cm-1_per_GPa": 5.6, "kinetic_energy_and_motion": "O 64%, Si 36%; stretches Si–O antisymmetrically"}, {"frequency_cm-1": 891, "symmetry": "A2", "allowed_in": "infrared", "gruneisen_parameter": 0.53, "slope_cm-1_per_GPa": 4.3, "kinetic_energy_and_motion": "O 98%; stretches Si–O symmetrically"}, {"frequency_cm-1": 895, "symmetry": "A1", "allowed_in": "Raman", "gruneisen_parameter": 0.5, "slope_cm-1_per_GPa": 4.1, "kinetic_energy_and_motion": "O 98%; stretches Si–O symmetrically"}, {"frequency_cm-1": 933, "symmetry": "E", "allowed_in": "Raman and infrared", "gruneisen_parameter": 0.57, "slope_cm-1_per_GPa": 4.8, "kinetic_energy_and_motion": "O 67%, Si 33%; stretches Si–O antisymmetrically"}, {"frequency_cm-1": 991, "symmetry": "A2", "allowed_in": "infrared", "gruneisen_parameter": 0.46, "slope_cm-1_per_GPa": 4.2, "kinetic_energy_and_motion": "O 56%, Si 44%; stretches Si–O antisymmetrically"}, {"frequency_cm-1": 998, "symmetry": "A1", "allowed_in": "Raman", "gruneisen_parameter": 0.47, "slope_cm-1_per_GPa": 4.2, "kinetic_energy_and_motion": "O 57%, Si 43%; stretches Si–O antisymmetrically"}], "bulk_modulus_GPa": 110, "percent_change_of_axes_for_1_percent_of_volume": {"a": 0.39, "c": 0.23}}, "structure": {"cell": {"a": 8.286, "c": 5.091}, "sites": [["Sr", "3e", 0.4324, 0, 0], ["Ga", "3f", 0.7493, 0, 0.5], ["Sb", "1a", 0, 0, 0], ["Si", "2d", "1/3", "2/3", 0.4674], ["O", "2d", "1/3", "2/3", 0.7812], ["O", "6g", 0.094, 0.2223, 0.7711], ["O", "6g", 0.1681, 0.6952, 0.3348]], "relaxed_in": "r²SCAN", "starting_structure": "a calculated one from the Materials Cloud three-dimensional crystals database, as copied in the data set Massive Atomic Diversity"}, "ground_state": {"method": "r²SCAN", "program": "dft", "energy_above_hull_meV_per_atom": 0, "magnetic_order": "none"}, "notes_on_the_results": {"notes": ["A separate calculation of its harmonic spectrum, by frozen waves, found no imaginary mode at its own wavevectors."]}, "run_times": {"this_property": ["r²SCAN relaxation in a fixed cell, 5 runs (23 atoms, 180 k-points): from 19 s (2 steps) to 37 s (5 steps) on 16 vCPUs (AMD EPYC), summing to 2.2 min.", "r²SCAN DFPT Γ-point phonons with their ground state, 3 runs (23 atoms, 36 k-points): 40 to 55 s each on 16 vCPUs (AMD EPYC), summing to 2.4 min.", "Together these used 75 vCPU-minutes."]}}